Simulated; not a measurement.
{"formula": "La3Rh3Ga8", "space_group": "Immm", "property": "orbital make-up of the electronic states", "method": {"name": "r²SCAN, with Löwdin's projections of the states", "program": "our DFT code", "known_error": "In our tests on 61 crystals, our DFT code and VASP agreed within 0.05 eV on a centre and 1 point on a share nine times in ten, but another choice of orbitals often changes a share by 10 to 60% of itself, and typically moves a centre by 0.1 eV, or by 0.3 for an early metal's d and 0.7 for a metal's p."}, "notes": ["Our DFT code projects the states on free atoms' orbitals, made orthogonal by Löwdin's method, and our own script averages over energy, so counts and shares are approximate.", "A shell's centre is the mean energy of the middle 80% of its filled states, over all its element's atoms, and its marks are the means around their 10% and 90% points. Its count includes its share of the bonds, so a formally empty shell has one too.", "Energies are from the Fermi level, and states are counted down to −12 eV, or −17 for La 5d, Ga 4s and Ga 4p. A shell may have gaps between its marks, so its centre is a mean and needn't be a level. Weight in a distant band can pull a mark far out, and the centre too.", "Densities of states are of both spins, and are converged to about 5%, except beside narrow peaks and in dips. Those at the Fermi level are averaged over about 0.1 eV, so beside a steep edge they take in its tail.", "The rest of the states lies in shells that aren't named, such as most elements' outer s, or in no orbital, as between the atoms. Most metals' empty p shells aren't projected on, so their neighbours' counts and shares take in part of that weight.", "The d shell of La is wide enough to take in part of the neighbours' states, so its weight in the filled states and at the Fermi level can be too high.", "The f shell of La is empty in the free atom, so its count is mixed in from other states, and its weight in the filled states and at the Fermi level depends much on the projection."], "values": {"filled_shells": {"La 5d": {"electrons_per_atom": 2.1, "centre_eV": -2.63, "lower_mark_eV": -7.0, "upper_mark_eV": -0.4}, "La 4f": {"electrons_per_atom": 0.2, "centre_eV": -1.69, "lower_mark_eV": -4.4, "upper_mark_eV": -0.2}, "Rh 4d": {"electrons_per_atom": 8.3, "centre_eV": -2.43, "lower_mark_eV": -4.1, "upper_mark_eV": -1.0}, "Ga 4s": {"electrons_per_atom": 1.0, "centre_eV": -6.6, "lower_mark_eV": -9.0, "upper_mark_eV": -2.6}, "Ga 4p": {"electrons_per_atom": 2.1, "centre_eV": -3.03, "lower_mark_eV": -7.9, "upper_mark_eV": -0.5}}, "states_at_the_fermi_level_per_eV_per_atom": 0.6, "mean_states_per_eV_per_atom_in_ranges_from_the_fermi_level": {"−1.5 to 0 eV": 0.59, "−0.3 to 0 eV": 0.62, "0 to 0.3 eV": 0.41, "0 to 1.5 eV": 0.35}, "shares_at_the_fermi_level_percent": {"Ga 4p": 41, "Rh 4d": 26, "La 5d": 22, "La 4f": 3, "Ga 4s": 3, "the rest": 6}, "states_at_the_fermi_level_per_eV_per_atom_of_its_element": {"La 5d": 0.61, "La 4f": 0.086, "Rh 4d": 0.72, "Ga 4s": 0.028, "Ga 4p": 0.43}}, "structure": {"cell": {"a": 4.305, "b": 10.018, "c": 12.511}, "sites": [["La", "2a", 0, 0, 0], ["La", "4i", 0, 0, 0.3292], ["Rh", "2d", 0.5, 0, 0.5], ["Rh", "4h", 0, 0.2248, 0.5], ["Ga", "8l", 0, 0.2812, 0.12], ["Ga", "8l", 0, 0.3637, 0.3284]], "relaxed_in": "r²SCAN", "starting_structure": "a calculated one from the Alexandria database"}, "ground_state": {"method": "r²SCAN", "program": "our DFT code", "energy_above_hull_meV_per_atom": 69, "magnetic_order": "none"}, "notes_on_the_results": {"notes": ["Within 1.5 eV of the Fermi level the density of states, per eV and atom and averaged over about 0.1 eV, is highest (0.81) at the lower end of that range. Within 1.5 eV of the Fermi level it is lowest (0.19) at +1.15 eV."]}, "run_times": {"this_property": ["Our DFT code, r²SCAN single point with density of states (14 atoms, 9×9×9 k-mesh, 17×17×17 k-mesh for the density of states): 3.4 min on 16 vCPUs (Intel Xeon)."]}}